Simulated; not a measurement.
{"series": "Core levels after adsorption of MeNH2 on hydroxylated crystalline oxides", "what_changes": "the oxide", "about": "These values are gathered from the members' own records, and the series may have further members that aren't given here. A pair of members is compared in the methods that have both. The methods disagree on it if two put it in opposite orders, each by more than any stated margin, and it's otherwise too close to tell if one is within that margin. Signs are counted likewise. A percentage is null where the mean size is within the margin. Agreement between methods doesn't show that they're right.", "quantities": [{"quantity": "N 1s binding energy from the clean face's vacuum level, in eV", "methods_and_checks": ["Plane-wave PAW DFT in VASP 6.6.1, as the difference of total energies with and without a core hole, corrected on a surface for the hole's periodic images. Each functional takes the same structure, which r²SCAN+rVV10 in our DFT code relaxed, mostly from a learned potential's proposal. Each element's binding energies are tied to one measured line, so the functionals' agreement on their size shows little, and it's their changes between members that test them. The runs have a frozen core, and on our test molecules r²SCAN's 2p shifts of Al, Si, P and S were on average 6 to 7% larger than all-electron PySCF's, by up to 0.6 eV, and some metals' were off by as large a share or more. A small shift whose initial- and final-state parts nearly cancel can be off by a larger one. A member with unlike atoms of an element gives the sort that its note names. Unless the quantity names an element, that atom can be of another element from one member to the next, as the one that binds comes first. Outside metals each face has its own zero, its vacuum level, so a change of binding energy between faces includes that of their potentials, and spectra wouldn't show it as it stands. Members can differ in their site and coverage, and their own records have the known errors."], "members": [{"member": "α-cristobalite SiO₂(101) with 4.9 single silanols per nm²", "note": "1s of N in MeNH2 (which has no bond to the surface), bonded to 2 H and C; its sort is unchecked against measurements", "r²SCAN": 405.57, "HSE06": 405.59, "PBEsol": 405.59}, {"member": "hydroxylated monoclinic HfO₂(-111), with 2.3 terminal OH and 2.3 bridging OH per nm²", "note": "1s of N in MeNH2, bonded to 2 H and C, and to Hf of the surface; its sort is unchecked against measurements", "r²SCAN": 404.71, "HSE06": 404.76, "PBEsol": 404.69}], "agreement": {"margin": 0.1, "all methods": {"on_each_member's_sign": {"agree": 2, "disagree": 0}, "on_each_pair's_order": {"agree": 1, "disagree": 0}}, "HSE06 against r²SCAN": {"on_each_member's_sign": {"agree": 2, "disagree": 0}, "on_each_pair's_order": {"agree": 1, "disagree": 0}, "mean_difference": 0.035, "mean_absolute_difference_as_percent_of_the_mean_size": 0.0, "mean_absolute_difference_in_changes_between_members_as_percent_of_their_mean_size": 3.5}, "PBEsol against r²SCAN": {"on_each_member's_sign": {"agree": 2, "disagree": 0}, "on_each_pair's_order": {"agree": 1, "disagree": 0}, "mean_difference": 0.0, "mean_absolute_difference_as_percent_of_the_mean_size": 0.0, "mean_absolute_difference_in_changes_between_members_as_percent_of_their_mean_size": 4.7}}}, {"quantity": "shift from free MeNH2's N bonded to 2 H and C, in eV", "methods_and_checks": ["Plane-wave PAW DFT in VASP 6.6.1, as the difference of total energies with and without a core hole, corrected on a surface for the hole's periodic images. Each functional takes the same structure, which r²SCAN+rVV10 in our DFT code relaxed, mostly from a learned potential's proposal. Each element's binding energies are tied to one measured line, so the functionals' agreement on their size shows little, and it's their changes between members that test them. The runs have a frozen core, and on our test molecules r²SCAN's 2p shifts of Al, Si, P and S were on average 6 to 7% larger than all-electron PySCF's, by up to 0.6 eV, and some metals' were off by as large a share or more. A small shift whose initial- and final-state parts nearly cancel can be off by a larger one. A member with unlike atoms of an element gives the sort that its note names. Unless the quantity names an element, that atom can be of another element from one member to the next, as the one that binds comes first. Outside metals each face has its own zero, its vacuum level, so a change of binding energy between faces includes that of their potentials, and spectra wouldn't show it as it stands. Members can differ in their site and coverage, and their own records have the known errors."], "members": [{"member": "α-cristobalite SiO₂(101) with 4.9 single silanols per nm²", "note": "1s of N in MeNH2 (which has no bond to the surface), bonded to 2 H and C; counted from free MeNH2's N bonded to 2 H and C; its sort is unchecked against measurements", "r²SCAN": 0.47, "HSE06": 0.48, "PBEsol": 0.44}, {"member": "hydroxylated monoclinic HfO₂(-111), with 2.3 terminal OH and 2.3 bridging OH per nm²", "note": "1s of N in MeNH2, bonded to 2 H and C, and to Hf of the surface; counted from free MeNH2's N bonded to 2 H and C; its sort is unchecked against measurements", "r²SCAN": -0.39, "HSE06": -0.35, "PBEsol": -0.45}], "agreement": {"margin": 0.1, "all methods": {"on_each_member's_sign": {"agree": 2, "disagree": 0}, "on_each_pair's_order": {"agree": 1, "disagree": 0}}, "HSE06 against r²SCAN": {"on_each_member's_sign": {"agree": 2, "disagree": 0}, "on_each_pair's_order": {"agree": 1, "disagree": 0}, "mean_difference": 0.025, "mean_absolute_difference_as_percent_of_the_mean_size": 5.8, "mean_absolute_difference_in_changes_between_members_as_percent_of_their_mean_size": 3.5}, "PBEsol against r²SCAN": {"on_each_member's_sign": {"agree": 2, "disagree": 0}, "on_each_pair's_order": {"agree": 1, "disagree": 0}, "mean_difference": -0.045, "mean_absolute_difference_as_percent_of_the_mean_size": 10.5, "mean_absolute_difference_in_changes_between_members_as_percent_of_their_mean_size": 3.5}}}, {"quantity": "C 1s binding energy from the clean face's vacuum level, in eV", "methods_and_checks": ["Plane-wave PAW DFT in VASP 6.6.1, as the difference of total energies with and without a core hole, corrected on a surface for the hole's periodic images. Each functional takes the same structure, which r²SCAN+rVV10 in our DFT code relaxed, mostly from a learned potential's proposal. Each element's binding energies are tied to one measured line, so the functionals' agreement on their size shows little, and it's their changes between members that test them. The runs have a frozen core, and on our test molecules r²SCAN's 2p shifts of Al, Si, P and S were on average 6 to 7% larger than all-electron PySCF's, by up to 0.6 eV, and some metals' were off by as large a share or more. A small shift whose initial- and final-state parts nearly cancel can be off by a larger one. A member with unlike atoms of an element gives the sort that its note names. Unless the quantity names an element, that atom can be of another element from one member to the next, as the one that binds comes first. Outside metals each face has its own zero, its vacuum level, so a change of binding energy between faces includes that of their potentials, and spectra wouldn't show it as it stands. Members can differ in their site and coverage, and their own records have the known errors."], "members": [{"member": "α-cristobalite SiO₂(101) with 4.9 single silanols per nm²", "note": "1s of C in MeNH2 (which has no bond to the surface), bonded to 3 H and N; its sort is unchecked against measurements", "r²SCAN": 291.58, "HSE06": 291.58, "PBEsol": 291.52}, {"member": "hydroxylated monoclinic HfO₂(-111), with 2.3 terminal OH and 2.3 bridging OH per nm²", "note": "1s of C in MeNH2, bonded to 3 H and N; its sort is unchecked against measurements", "r²SCAN": 291.22, "HSE06": 291.27, "PBEsol": 291.15}], "agreement": {"margin": 0.1, "all methods": {"on_each_member's_sign": {"agree": 2, "disagree": 0}, "on_each_pair's_order": {"agree": 1, "disagree": 0}}, "HSE06 against r²SCAN": {"on_each_member's_sign": {"agree": 2, "disagree": 0}, "on_each_pair's_order": {"agree": 1, "disagree": 0}, "mean_difference": 0.025, "mean_absolute_difference_as_percent_of_the_mean_size": 0.0, "mean_absolute_difference_in_changes_between_members_as_percent_of_their_mean_size": 13.9}, "PBEsol against r²SCAN": {"on_each_member's_sign": {"agree": 2, "disagree": 0}, "on_each_pair's_order": {"agree": 1, "disagree": 0}, "mean_difference": -0.065, "mean_absolute_difference_as_percent_of_the_mean_size": 0.0, "mean_absolute_difference_in_changes_between_members_as_percent_of_their_mean_size": 2.8}}}, {"quantity": "shift from free MeNH2's C bonded to 3 H and N, in eV", "methods_and_checks": ["Plane-wave PAW DFT in VASP 6.6.1, as the difference of total energies with and without a core hole, corrected on a surface for the hole's periodic images. Each functional takes the same structure, which r²SCAN+rVV10 in our DFT code relaxed, mostly from a learned potential's proposal. Each element's binding energies are tied to one measured line, so the functionals' agreement on their size shows little, and it's their changes between members that test them. The runs have a frozen core, and on our test molecules r²SCAN's 2p shifts of Al, Si, P and S were on average 6 to 7% larger than all-electron PySCF's, by up to 0.6 eV, and some metals' were off by as large a share or more. A small shift whose initial- and final-state parts nearly cancel can be off by a larger one. A member with unlike atoms of an element gives the sort that its note names. Unless the quantity names an element, that atom can be of another element from one member to the next, as the one that binds comes first. Outside metals each face has its own zero, its vacuum level, so a change of binding energy between faces includes that of their potentials, and spectra wouldn't show it as it stands. Members can differ in their site and coverage, and their own records have the known errors."], "members": [{"member": "α-cristobalite SiO₂(101) with 4.9 single silanols per nm²", "note": "1s of C in MeNH2 (which has no bond to the surface), bonded to 3 H and N; counted from free MeNH2's C bonded to 3 H and N; its sort is unchecked against measurements", "r²SCAN": -0.03, "HSE06": -0.04, "PBEsol": -0.09}, {"member": "hydroxylated monoclinic HfO₂(-111), with 2.3 terminal OH and 2.3 bridging OH per nm²", "note": "1s of C in MeNH2, bonded to 3 H and N; counted from free MeNH2's C bonded to 3 H and N; its sort is unchecked against measurements", "r²SCAN": -0.39, "HSE06": -0.35, "PBEsol": -0.46}], "agreement": {"margin": 0.1, "all methods": {"on_each_member's_sign": {"agree": 1, "disagree": 0, "too_close_to_tell": 1}, "on_each_pair's_order": {"agree": 1, "disagree": 0}}, "HSE06 against r²SCAN": {"on_each_member's_sign": {"agree": 1, "disagree": 0, "too_close_to_tell": 1}, "on_each_pair's_order": {"agree": 1, "disagree": 0}, "mean_difference": 0.015, "mean_absolute_difference_as_percent_of_the_mean_size": 11.9, "mean_absolute_difference_in_changes_between_members_as_percent_of_their_mean_size": 13.9}, "PBEsol against r²SCAN": {"on_each_member's_sign": {"agree": 1, "disagree": 0, "too_close_to_tell": 1}, "on_each_pair's_order": {"agree": 1, "disagree": 0}, "mean_difference": -0.065, "mean_absolute_difference_as_percent_of_the_mean_size": 31.0, "mean_absolute_difference_in_changes_between_members_as_percent_of_their_mean_size": 2.8}}}]}